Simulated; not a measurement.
{"material": "amorphous SiO₂/largely crystalline HfO₂ with an oxide layer of 50% Dy and 50% V", "family": "dipole layers between amorphous silica and largely crystalline hafnia", "design": {"dopant": "Dy", "codopant": "V", "share": 50}, "added_cations_1e14_per_cm2": {"Dy": 3.63, "V": 3.63}, "method": "Learned potentials made this structure. NEP89 quenched the two films, and PET-MAD relaxed them, and then, with every mass set to 25 u, melted the middle of the stack at 5000 K, held it at 3200 K for 4.5 ps, cooled it to 1400 K in 9 ps and then to 100 K, and relaxed it. r²SCAN in our DFT code at 500 eV (PAW, Γ point, dipole correction) then relaxed it for up to 12 steps, towards 0.12 eV/Å. Atoms tagged 0 stayed where the potentials put them, and those tagged 2 moved as one body. The undoped stacks' and crystalline oxides' values were calculated beforehand in our DFT code, with the same PAW files. A threshold shift is the vacuum step of a blank, which is the same stack with a layer of HfO₂, less this stack's. The learned potential is poor for open 4f shells, so it melted Y in place of Dy, and only the DFT relaxation tells the two apart. There Dy is trivalent, with its 4f electrons held in the core, so their levels are left out of the gap.", "check_against_measurements": "This method missed its check: for six elements, differences between mean shifts were 0.32 V off, where 0.25 was allowed and predicting no change gives 0.44. That supports a large change's direction, and not its size. The other quantities are unchecked. Measured with Dy alone, in other stacks: about −0.25 V from a 1 nm cap, of which an unknown share reached the interface (Van Elshocht et al., Journal of Vacuum Science and Technology B 27, 209, 2009). No measured shift was compared for V.", "limits": "There is no silicon channel, gate metal or fixed charge, and the layer was put at the interface by hand. The potentials have no explicit long-range electrostatics. PET-MAD's energies favour large dipoles more than r²SCAN's do, so it probably exaggerates differences between layers. The slab's free faces can set its gap. The melt's height is fixed by an assumed volume for each oxide, which the added thickness mostly repeats.", "note": "This is one small glass. Its step scatters from glass to glass by 0.6 to 1.2 V, depending on the layer, so only the mean of many is a prediction. A state's shares are as our DFT code divides it among the atoms, and another division would give other shares.", "caution": "Some of these results are doubtful; see the notes after them.", "zero_of_the_shifts": "The blank only adds HfO₂ to HfO₂, which should shift nothing, yet its vacuum step lies 0.26 ± 0.05 V from that of the stack with no layer, for an unknown cause. So the zero of these shifts is unsure by about that much, and those from the blank were mostly more negative than the measured ones.", "threshold_shift_of_all_cells_V": {"mean": -0.297, "standard_error": 0.083, "cells": 126, "mean_from_the_stack_with_no_layer": -0.037}, "r2SCAN": {"vacuum_step_hafnia_less_silica_eV": -1.469, "slab_gap_eV": 2.948, "highest_filled_state_shares": {"Si": 0.0, "O": 0.95, "Hf": 0.04, "V": 0.0, "Dy": 0.0}, "lowest_empty_state_shares": {"Si": 0.01, "O": 0.28, "Hf": 0.01, "V": 0.7, "Dy": 0.01}, "threshold_shift_V": 0.065, "largest_force_left_eV_per_angstrom": 0.108, "dopants": {"Dy": {"effective_coordination_number": 5.76, "oxygen_bond_angstrom": 2.272, "share_of_its_oxygens_on_Si": 0.21, "share_of_its_oxygens_on_Hf": 0.75}, "V": {"effective_coordination_number": 3.79, "oxygen_bond_angstrom": 1.701, "share_of_its_oxygens_on_Si": 0.2, "share_of_its_oxygens_on_Hf": 0.47}}, "Si_O_Si_bridges": 44, "oxygens_on_one_Si": 8, "O_O_bonds": 0}, "structure_from_the_learned_potentials": {"cell_angstrom": [10.5, 10.5, 29.0], "elements": "Si O Si O O Si Si O Si O O O O Si O Si O O O O Si O Si O O Si Si Si O O O O Si O O Si O O O Si O O O Si O Si O O O O O O O Si Si O O O O O O O Si Si Si O Si O O Si O O O Hf O O O Hf Hf O Hf O O O O O O O O O O Hf O O O Hf O O O Hf O O O O O Hf O O O Hf O Hf O Hf Hf O Hf O O O O O Hf Hf O Hf Hf O O O Hf O Hf Hf O O Hf O O O Hf O Hf Hf V O Dy Dy V Dy O O O O O O O O O Dy V O V O O O O O", "tags": "000011000110111111111010000111101010110101001101010011001110000000001100122111212212122122211111112122112221221221221211122211112212211221222111111111111111111111111111", "positions_angstrom": [[4.75, 7.036, 8.356], [2.42, 5.132, 5.61], [0.911, 1.338, 5.875], [9.968, 1.146, 5.106], [6.52, 0.169, 12.14], [7.528, 5.81, 9.07], [4.015, 5.354, 5.988], [6.361, 6.863, 8.566], [9.177, 10.267, 5.539], [10.352, 8.511, 9.522], [4.735, 1.81, 11.158], [8.077, 5.046, 7.709], [1.659, 7.709, 16.475], [3.66, 0.97, 10.238], [7.228, 4.793, 10.338], [9.279, 7.946, 10.585], [2.817, 4.694, 10.064], [10.066, 7.452, 11.935], [4.339, 0.886, 8.776], [2.28, 8.664, 8.901], [1.49, 4.602, 9.127], [4.184, 5.686, 7.597], [3.141, 8.538, 10.255], [8.884, 2.545, 7.821], [4.571, 6.675, 5.2], [6.017, 2.934, 5.963], [1.333, 4.062, 6.204], [6.337, 1.468, 11.199], [1.38, 5.617, 12.095], [6.688, 4.872, 13.057], [3.667, 9.942, 10.811], [9.097, 10.41, 7.179], [0.609, 1.998, 10.446], [2.568, 8.235, 5.219], [2.171, 1.557, 10.165], [8.727, 3.839, 6.848], [8.197, 8.97, 11.203], [6.811, 1.154, 9.649], [7.56, 3.459, 5.758], [1.11, 7.213, 12.303], [10.188, 4.301, 6.21], [7.225, 2.663, 11.793], [1.618, 2.688, 5.369], [0.97, 7.788, 8.572], [1.015, 6.167, 8.87], [7.602, 9.57, 12.6], [4.386, 8.223, 7.296], [0.312, 1.948, 11.996], [6.209, 0.022, 7.215], [10.012, 1.049, 9.649], [0.701, 8.116, 7.037], [10.209, 9.089, 5.019], [0.471, 3.586, 9.904], [2.873, 5.008, 11.64], [6.171, 10.5, 5.585], [0.667, 1.459, 7.475], [8.641, 6.747, 9.749], [2.956, 3.811, 12.719], [4.261, 7.451, 9.836], [5.818, 1.536, 5.124], [7.659, 10.104, 5.009], [1.819, 3.884, 7.725], [4.148, 8.184, 5.673], [5.887, 1.155, 8.325], [1.2, 8.951, 5.733], [4.926, 4.071, 5.57], [9.696, 1.158, 8.065], [5.078, 9.391, 5.084], [2.151, 7.945, 11.36], [7.643, 4.237, 11.852], [1.77, 10.483, 5.745], [5.759, 2.565, 7.534], [4.167, 7.752, 20.153], [4.26, 2.472, 23.567], [0.259, 9.476, 21.978], [6.702, 4.284, 20.353], [3.512, 5.946, 18.507], [5.396, 9.354, 19.876], [6.925, 7.722, 22.464], [3.758, 3.746, 16.975], [4.262, 5.971, 23.566], [3.116, 0.723, 23.988], [4.613, 3.021, 14.598], [5.558, 7.721, 23.936], [8.577, 4.601, 16.601], [0.261, 5.974, 21.978], [5.51, 9.475, 21.98], [9.362, 4.128, 20.082], [0.306, 4.222, 23.933], [8.035, 2.472, 22.175], [8.038, 5.973, 22.173], [4.796, 4.801, 13.613], [9.03, 9.029, 18.699], [6.73, 7.711, 20.233], [4.198, 4.257, 20.204], [5.16, 6.003, 19.856], [5.066, 6.353, 14.793], [1.43, 0.792, 20.278], [8.366, 4.223, 23.986], [0.101, 5.751, 19.798], [5.507, 2.474, 21.98], [3.118, 7.724, 23.988], [1.318, 2.512, 18.105], [1.04, 7.664, 20.107], [0.256, 2.472, 21.975], [9.511, 2.472, 23.563], [3.115, 4.223, 23.991], [6.684, 2.649, 18.322], [5.557, 4.222, 23.936], [9.514, 9.472, 23.566], [3.27, 1.094, 16.415], [9.51, 5.972, 23.563], [0.309, 0.724, 23.935], [7.914, 4.312, 18.555], [1.674, 4.223, 22.462], [2.788, 9.474, 22.176], [2.513, 0.768, 18.277], [5.51, 5.972, 21.979], [8.973, 6.285, 18.839], [6.452, 5.874, 18.298], [1.435, 4.153, 20.351], [8.368, 0.725, 23.991], [4.262, 9.473, 23.565], [6.924, 0.723, 22.465], [0.862, 5.042, 18.002], [0.036, 9.621, 19.831], [7.595, 7.662, 18.235], [9.353, 0.809, 19.966], [2.785, 2.474, 22.177], [2.788, 5.972, 22.176], [5.475, 2.618, 19.913], [5.558, 0.724, 23.937], [1.674, 0.722, 22.461], [2.78, 4.091, 18.74], [9.069, 4.524, 12.556], [8.036, 9.473, 22.182], [1.676, 7.723, 22.462], [3.82, 9.842, 18.744], [8.367, 7.72, 23.99], [0.308, 7.724, 23.934], [6.924, 4.223, 22.462], [6.373, 0.721, 20.268], [10.498, 3.707, 16.6], [0.014, 2.448, 19.793], [3.381, 2.676, 15.748], [1.782, 3.116, 15.296], [8.57, 5.691, 14.7], [7.869, 0.688, 18.33], [0.691, 8.257, 15.268], [0.631, 3.595, 13.286], [5.076, 8.964, 15.616], [1.46, 7.711, 13.784], [0.451, 10.04, 15.269], [1.192, 9.735, 18.229], [9.908, 2.141, 15.019], [7.246, 7.395, 16.151], [3.727, 2.124, 19.129], [4.125, 5.898, 12.082], [6.483, 9.381, 18.203], [2.644, 7.938, 18.491], [9.491, 0.487, 14.949], [9.695, 7.56, 15.282], [6.002, 7.841, 15.008], [8.759, 10.347, 13.469], [6.931, 8.389, 13.518], [8.444, 0.235, 16.184], [9.308, 2.646, 18.04], [10.487, 4.882, 14.947]]}, "structure_after_r2SCAN": {"cell_angstrom": [10.5, 10.5, 29.0], "elements": "Si O Si O O Si Si O Si O O O O Si O Si O O O O Si O Si O O Si Si Si O O O O Si O O Si O O O Si O O O Si O Si O O O O O O O Si Si O O O O O O O Si Si Si O Si O O Si O O O Hf O O O Hf Hf O Hf O O O O O O O O O O Hf O O O Hf O O O Hf O O O O O Hf O O O Hf O Hf O Hf Hf O Hf O O O O O Hf Hf O Hf Hf O O O Hf O Hf Hf O O Hf O O O Hf O Hf Hf V O Dy Dy V Dy O O O O O O O O O Dy V O V O O O O O", "tags": "000011000110111111111010000111101010110101001101010011001110000000001100122111212212122122211111112122112221221221221211122211112212211221222111111111111111111111111111", "positions_angstrom": [[4.75, 7.036, 8.356], [2.42, 5.132, 5.61], [0.911, 1.338, 5.875], [9.968, 1.146, 5.106], [6.439, 0.099, 12.096], [7.504, 5.785, 9.063], [4.015, 5.354, 5.988], [6.361, 6.863, 8.566], [9.177, 10.267, 5.539], [10.313, 8.49, 9.488], [4.725, 1.819, 11.141], [8.077, 5.046, 7.709], [1.354, 7.476, 16.427], [3.649, 0.975, 10.224], [7.137, 4.758, 10.31], [9.252, 7.905, 10.55], [2.817, 4.675, 10.04], [10.061, 7.475, 11.9], [4.337, 0.887, 8.77], [2.263, 8.684, 8.906], [1.48, 4.597, 9.123], [4.184, 5.686, 7.597], [3.138, 8.547, 10.25], [8.884, 2.545, 7.821], [4.571, 6.675, 5.2], [6.017, 2.934, 5.963], [1.333, 4.062, 6.204], [6.313, 1.419, 11.179], [1.356, 5.615, 12.051], [6.598, 4.746, 13.03], [3.663, 9.95, 10.803], [9.097, 10.41, 7.179], [0.598, 1.987, 10.443], [2.568, 8.235, 5.219], [2.159, 1.558, 10.153], [8.727, 3.839, 6.848], [8.109, 8.886, 11.123], [6.813, 1.12, 9.64], [7.56, 3.459, 5.758], [1.096, 7.212, 12.269], [10.188, 4.301, 6.21], [7.235, 2.592, 11.762], [1.618, 2.688, 5.369], [0.97, 7.788, 8.572], [1.025, 6.169, 8.873], [7.496, 9.46, 12.517], [4.386, 8.223, 7.296], [0.288, 1.917, 11.988], [6.209, 0.022, 7.215], [10.006, 1.041, 9.645], [0.701, 8.116, 7.037], [10.209, 9.089, 5.019], [0.465, 3.585, 9.916], [2.842, 4.978, 11.614], [6.171, 10.5, 5.585], [0.667, 1.459, 7.475], [8.654, 6.653, 9.766], [2.859, 3.771, 12.686], [4.245, 7.448, 9.829], [5.818, 1.536, 5.124], [7.659, 10.104, 5.009], [1.819, 3.884, 7.725], [4.148, 8.184, 5.673], [5.887, 1.155, 8.325], [1.2, 8.951, 5.733], [4.926, 4.071, 5.57], [9.696, 1.158, 8.065], [5.078, 9.391, 5.084], [2.158, 7.947, 11.357], [7.576, 4.182, 11.802], [1.77, 10.483, 5.745], [5.759, 2.565, 7.534], [3.85, 7.556, 20.04], [3.899, 2.278, 23.442], [-0.102, 9.282, 21.854], [6.365, 4.095, 20.218], [3.192, 5.751, 18.398], [5.068, 9.167, 19.746], [6.564, 7.528, 22.34], [3.553, 3.544, 16.934], [3.901, 5.776, 23.441], [2.755, 0.528, 23.864], [4.465, 2.883, 14.556], [5.198, 7.526, 23.812], [8.303, 4.418, 16.479], [-0.1, 5.78, 21.854], [5.149, 9.28, 21.856], [9.025, 3.937, 19.96], [-0.054, 4.028, 23.809], [7.674, 2.278, 22.051], [7.677, 5.778, 22.049], [4.705, 4.669, 13.594], [8.702, 8.842, 18.601], [6.402, 7.519, 20.113], [3.869, 4.059, 20.087], [4.839, 5.804, 19.726], [4.914, 6.244, 14.736], [1.09, 0.608, 20.146], [8.005, 4.028, 23.862], [-0.235, 5.555, 19.684], [5.146, 2.279, 21.855], [2.757, 7.529, 23.863], [1.0, 2.322, 17.967], [0.708, 7.475, 20.008], [-0.105, 2.277, 21.851], [9.15, 2.277, 23.438], [2.754, 4.029, 23.867], [6.362, 2.453, 18.199], [5.196, 4.027, 23.811], [9.153, 9.277, 23.442], [3.037, 0.939, 16.311], [9.15, 5.777, 23.439], [-0.052, 0.529, 23.811], [7.592, 4.116, 18.421], [1.314, 4.028, 22.338], [2.427, 9.279, 22.052], [2.194, 0.575, 18.134], [5.149, 5.778, 21.854], [8.662, 6.094, 18.704], [6.135, 5.691, 18.158], [1.098, 3.949, 20.236], [8.007, 0.53, 23.866], [3.901, 9.278, 23.441], [6.564, 0.528, 22.34], [0.559, 4.859, 17.912], [-0.29, 9.439, 19.71], [7.281, 7.478, 18.138], [9.017, 0.622, 19.838], [2.424, 2.279, 22.053], [2.428, 5.777, 22.052], [5.14, 2.42, 19.786], [5.197, 0.53, 23.813], [1.313, 0.527, 22.337], [2.459, 3.899, 18.635], [8.995, 4.521, 12.484], [7.676, 9.278, 22.058], [1.315, 7.528, 22.338], [3.484, 9.643, 18.627], [8.006, 7.525, 23.866], [-0.052, 7.529, 23.81], [6.563, 4.028, 22.338], [6.041, 0.527, 20.14], [10.218, 3.52, 16.502], [-0.317, 2.255, 19.67], [3.189, 2.522, 15.661], [1.604, 3.006, 15.202], [8.373, 5.573, 14.626], [7.546, 0.501, 18.207], [0.509, 8.132, 15.186], [0.553, 3.616, 13.214], [4.935, 8.874, 15.462], [1.436, 7.665, 13.768], [0.288, 9.92, 15.247], [0.866, 9.544, 18.111], [9.699, 2.006, 14.951], [7.084, 7.271, 16.03], [3.38, 1.914, 19.045], [4.12, 5.816, 12.062], [6.157, 9.187, 18.076], [2.314, 7.74, 18.428], [9.325, 0.346, 14.894], [9.517, 7.455, 15.028], [5.858, 7.739, 14.878], [8.664, 10.206, 13.392], [6.8, 8.266, 13.396], [8.248, 0.06, 16.097], [8.99, 2.459, 17.925], [10.288, 4.767, 14.914]]}, "notes_on_the_results": {"known_limit": "Where our DFT code holds a lanthanide's 4f shell in the core, it uses pslibrary's PAW files with an added f projector. That projector was set by agreement with VASP, so a repeat in VASP isn't wholly independent. "}, "run_times": ["melt and quench of 2 cells with the learned potential PET-MAD, 64 runs (168 atoms): 2,543 to 5,725 s each on 4 vCPUs (AMD EPYC, Intel Xeon).", "r²SCAN relaxation in our DFT code, 128 runs (168 atoms): 115 to 1,198 s each on 16 vCPUs (AMD EPYC, Intel Xeon).", "HSE06 single point in our DFT code, 4 runs (168 atoms): 693 to 1,513 s each on 16 vCPUs (AMD EPYC, Intel Xeon)."]}